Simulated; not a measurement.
{"formula": "K2MgGeTe4", "space_group": "I-42m", "property": "relaxed structure and formation energy", "method": {"name": "r²SCAN+rVV10", "program": "dft"}, "notes": ["A learned potential took the relaxation's first steps, and DFT finished it. No distortion of lower symmetry was looked for, except any that an order of spins or orbitals brings, so the crystal may be unstable against one.", "The values with spin–orbit coupling rest on a further run, with no atom moved. All the others leave it out.", "The hull is built from a list of measured and predicted phases of these elements, in the same method. Most of those were relaxed by a learned potential and then loosely by DFT, which in a few left the potential's cell as it was.", "The formation energy is relative to bcc K, hcp Mg, diamond Ge and trigonal Te.", "Our list of phases has no other structure of this formula, so none was compared.", "Without spin–orbit coupling, a narrow gap in r²SCAN+rVV10 of a compound of Sb, Te, Hg or Tl can be too wide as well as too narrow.", "With spin–orbit coupling a gap in r²SCAN+rVV10 is usually too narrow, so it needn't be nearer the real one than the gap without."], "values": {"formation_energy_eV_per_atom": -0.854, "energy_above_hull_meV_per_atom": 0, "cohesive_energy_eV_per_atom": 3.07, "band_gap_eV": 0.92, "gap_is_direct": false, "least_direct_gap_eV": 0.97, "density_g_per_cm3": 4.37, "volume_Å3_per_atom": 32.55, "magnetic_order": "none", "formation_energy_with_spin_orbit_eV_per_atom": -0.849, "band_gap_with_spin_orbit_eV": 0.8, "least_direct_gap_with_spin_orbit_eV": 0.97, "dimensions_of_bonding": 3, "is_polar": false, "nearest_neighbours_Å": {"Ge–Te": 2.61, "Mg–Te": 2.82, "K–Te": 3.56}, "neighbours": {"K": "8 Te (4 at 3.56 and 4 at 3.72 Å) and 2 K at 3.57 Å", "Mg": "4 Te at 2.82 Å [MgTe₄ tetrahedron, angles 93 to 118°]", "Ge": "4 Te at 2.61 Å [GeTe₄ tetrahedron, angles 103 to 113°]", "Te": "1 Ge at 2.61 Å, 1 Mg at 2.82 Å and 4 K (2 at 3.56 and 2 at 3.72 Å)"}, "shortest_distances_of_other_pairs_Å": {"Mg–Ge": 3.57}, "lowest_mixture_of_other_formulas": [{"formula": "K4Ge2Te5", "space_group": "P-1", "share_of_atoms": 0.688, "formation_energy_eV_per_atom": -0.818, "structure_is_by_analogy": true}, {"formula": "MgTe2", "space_group": "Pa-3", "share_of_atoms": 0.188, "formation_energy_eV_per_atom": -0.716, "structure_is_from": "the Materials Project"}, {"formula": "MgTe", "space_group": "P6_3mc", "share_of_atoms": 0.125, "formation_energy_eV_per_atom": -1.029, "structure_is_from": "the Materials Project"}], "energy_above_that_mixture_meV_per_atom": -28}, "structure": {"cell": {"a": 8.544, "c": 7.133}, "sites": [["K", "4c", 0, 0.5, 0], ["Mg", "2a", 0, 0, 0], ["Ge", "2b", 0, 0, 0.5], ["Te", "8i", 0.1695, 0.1695, 0.2725]], "relaxed_in": "r²SCAN+rVV10", "before_relaxation": {"source": "a calculated one, made by putting other elements into a structure from the Materials Project or the Crystallography Open Database and relaxing it with the learned potential PET-OMat", "space_group": "I-42m", "cell": {"a": 8.78, "c": 7.247}, "sites": [["K", "4c", 0, 0.5, 0], ["Mg", "2a", 0, 0, 0], ["Ge", "2b", 0, 0, 0.5], ["Te", "8i", 0.1665, 0.1665, 0.2723]]}}, "notes_on_the_results": {"notes": ["Through its 4 Te, Mg shares edges with 2 Ge. Through its 4 Te, Ge shares edges with 2 Mg. That count leaves out K.", "The relaxed crystal is itself among the listed phases, one from Alexandria.", "No moments survive from a start with parallel spins.", "The band gap is indirect, from a point near k = (0.25, 0.25, 0) to the zone-boundary point k = (1, 0, 0). The least direct gap lies at the zone-boundary point k = (1, 0, 0). Here k is in the reciprocal axes of the conventional cell."], "on_the_method": {"known_error": "On compounds with a large volume per atom in our tests, it missed measured formation enthalpies by 0.06 eV per atom and volumes by 1.7% on average. Its competing phases and elements may have used any of our builds. Put on one zero, their energies agreed within 0.13 meV per atom in nine of ten, but about one magnetic run in fifty ended in another state."}}, "run_times": {"relaxation_and_ground_state": ["The learned potential PET-MAD, first guess at the structure, which DFT may not use (8 atoms): 16 s on 4 vCPUs (AMD EPYC).", "r²SCAN+rVV10 single point, 3 runs (8 atoms): from 8 s (45 k-points) to 25 s (32 k-points, spin-polarised) on 4 vCPUs, summing to 48 s.", "r²SCAN+rVV10 relaxation, 2 runs (8 atoms): 8 s (4×4×4 k-mesh, 2 steps) and 12 s (32 k-points, 5 steps) on 4 vCPUs.", "r²SCAN+rVV10 single point with band energies (8 atoms, 5×5×5 k-mesh, bands at 60 k-points): 5 s on 16 vCPUs (Intel Xeon 6975P-C).", "r²SCAN+rVV10 single point with band energies (8 atoms, 5×5×5 k-mesh, bands at 11 k-points): 3 s on one H100 GPU.", "r²SCAN+rVV10+SOC single point with band energies (8 atoms, 45 k-points, bands at 8 k-points): 9 s on 16 vCPUs (AMD EPYC).", "r²SCAN+rVV10+SOC single point with band energies (8 atoms, 45 k-points, with a search for the band edges over many further k-points): 4 s on one H100 GPU.", "Together these used 9.3 vCPU-minutes and 6 s of an H100."]}}